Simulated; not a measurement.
{"formula": "SnGe3Te4", "space_group": "Pmn2_1", "property": "lattice thermal conductivity", "of": {"temperature_K": 300}, "method": {"name": "harmonic phonons by finite displacements in r²SCAN+rVV10", "program": "Our DFT code for the forces and phonopy 4.13 for the interpolation, with our own scripts for the force constants and sums", "known_error": "In our tests of r²SCAN, 11 of 136 crystals with a measured structure had an imaginary mode, and in 7 crystals whose lowest mode was at 20i to 73i cm⁻¹, VASP's lay within 9 cm⁻¹ of it."}, "notes": ["The values leave out spin–orbit coupling.", "The remaining notes are on the crystal's structure and ground state.", "Without spin–orbit coupling, a narrow gap in r²SCAN+rVV10 of a compound of Sb, Te, Hg or Tl can be too wide as well as too narrow."], "caution": "Some of these results are doubtful; see the notes after them.", "structure": {"cell": {"a": 12.126, "b": 6.128, "c": 6.145}, "sites": [["Sn", "2a", 0, 0.2387, 0], ["Ge", "2a", 0, 0.7777, 0.4872], ["Ge", "4b", 0.2495, 0.2838, 0.4846], ["Te", "2a", 0, 0.2435, 0.5167], ["Te", "2a", 0, 0.7458, 0.033], ["Te", "4b", 0.2435, 0.7411, 0.5326]], "relaxed_in": "r²SCAN+rVV10", "starting_structure": "a calculated one from the Alexandria database"}, "values": {"conductivity_W_per_m_K": null}, "ground_state": {"method": "r²SCAN+rVV10", "program": "our DFT code", "energy_above_hull_meV_per_atom": 41, "magnetic_order": "none"}, "notes_on_the_results": {"notes": ["No conductivity was calculated, since the Boltzmann equation needs every phonon to be real.", "There are imaginary modes at 2 of the 8 wavevectors that were calculated. The lowest calculated mode is 41i cm⁻¹ at Γ. It has 66% of its kinetic energy on Ge and 33% on Te, and moves the atoms mostly along a. Ge moves furthest. So the crystal would distort at 0 K, unless zero-point motion prevents it. Heat can make such a structure stable, which harmonic phonons can't show."]}, "run_times": {"this_property": ["Our DFT code, r²SCAN+rVV10 single point, 122 runs: from 32 s (16 atoms, 128 k-points) to 3.6 min (32 atoms, 64 k-points) on 16 vCPUs, summing to 2.6 h.", "Our DFT code, r²SCAN DFPT permittivity and Born charges with their ground state (16 atoms, 100 k-points, 630-point k-mesh for the density and further k-points of its own for the field's response): 8.0 min on 32 vCPUs (AMD EPYC).", "phonopy, phonon spectrum and thermal properties from given force constants (16 atoms): 2 s on 4 vCPUs (AMD EPYC).", "phonopy, phonon density of states from given force constants (16 atoms): 2 s on 4 vCPUs (AMD EPYC).", "Together these used 46 vCPU-hours."]}}